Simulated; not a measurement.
{"formula": "BaZn3Sn4O12", "space_group": "Im-3", "property": "point defect", "of": {"defect": "Sn vacancy"}, "method": {"name": "r²SCAN supercell at one k-point, searched from several starting structures in PBEsol, corrected for its size, and set against HSE06's band edges", "program": "VASP 6.6.1, with our DFT code for the band edges and the permittivity, our DFT code for the search for higher spins, and pydefect 0.10.1 for the correction"}, "notes": ["At a charge of −2 or above, the vacancy's holes can bond the anions around it in many ways. So further starting structures brought those anions together, or moved one towards the empty site. The most promising new structures, if any, were also relaxed in r²SCAN, and count where it finds them clearly lower. A still lower one isn't ruled out.", "The remaining notes are on the crystal's structure and ground state.", "The gap of an oxide of Zn, Cd, In or tetravalent Sn in r²SCAN is often half the real one."], "caution": "Some of these results are doubtful; see the notes after them.", "structure": {"cell": {"a": 7.794}, "sites": [["Ba", "2a", 0, 0, 0], ["Zn", "6b", 0, 0.5, 0.5], ["Sn", "8c", 0.25, 0.25, 0.25], ["O", "24g", 0, 0.1814, 0.3104]], "relaxed_in": "r²SCAN", "starting_structure": "a calculated one from the Alexandria database"}, "values": {"host_band_gap_eV": 2.95, "stable_charges": null, "transition_levels": [{"charges": "+4/+2", "above_valence_band_eV": null, "below_conduction_band_eV": null}, {"charges": "+2/+1", "above_valence_band_eV": null, "below_conduction_band_eV": null}, {"charges": "+1/0", "above_valence_band_eV": null, "below_conduction_band_eV": null}, {"charges": "0/-4", "above_valence_band_eV": 1.79, "below_conduction_band_eV": 1.16}], "formation_energy_with_fermi_level_at_valence_band_top_eV": {"+4": null, "+3": 2.91, "+2": null, "+1": null, "0": 6.37, "-1": 8.36, "-2": 10.39, "-4": 13.54}, "formation_energy_with_fermi_level_in_mid_gap_eV": 6.37, "growth_for_these_energies": {"favours_the_defect": "most", "chemical_potentials_from_elements_at_0_K_eV": {"Sn": -3.41}, "in_equilibrium_with": ["the phases into which the crystal would decompose, in its place", "O₂ gas at 1000 K and 1 bar", "solid SnO₂ from the Materials Project"]}, "opposite_growth": {"chemical_potentials_from_elements_at_0_K_eV": {"Sn": 0.0}, "in_equilibrium_with": ["the phases into which the crystal would decompose, in its place", "elemental Sn"], "adds_to_formation_energy_eV": 3.41}, "unpaired_electrons": {"+4": 2, "+2": 2, "+1": 1, "0": 0, "-4": 0}}, "ground_state": {"method": "r²SCAN", "program": "our DFT code", "energy_above_hull_meV_per_atom": 79, "magnetic_order": "none"}, "notes_on_the_results": {"notes": ["Charges from +4 to −4 were calculated, in a supercell of 80 atoms whose images lie 11.0 Å apart. There, at one mean-value k-point, away from Γ, VASP relaxed 61 defect structures with PBEsol, and then, with r²SCAN, the best at each charge that the defect held. A relaxation stops, often at its first step in the second functional, once it is predicted to gain under 4 meV more in the first or 8 meV in the second, and that gain is counted. One that runs out of steps may have up to 50 meV left. The size correction (after Kumagai and Oba) uses a static permittivity of 22.", "Aligned by the mean electrostatic potential, HSE06's valence-band top lies 0.91 eV below r²SCAN's, and its conduction-band bottom 0.16 eV above r²SCAN's, whose gap is 1.89 eV with the supercell's settings. These values leave out spin–orbit coupling, which hardly changes the ground state's gap. Unless it is said below, a deep level stays put while those edges move, so its depth changes by that edge's shift.", "The level (0/−4) takes more than one electron at once, but the energy at a charge of −3 isn't settled, so a negative U isn't shown. It isn't clear whether one of its orbitals shifts with a band edge from r²SCAN to HSE06, which leaves its donor level, its level (+4/+2) and its level (+2/+1) unsettled.", "At a charge of −4, its 6 nearest O (at first 2.07 Å away) move about 0.15 Å outwards. At a charge of 0, one O atom nearby moves 1.7 Å, and then has 2 O at 1.47 Å. At a charge of +1, with one unpaired electron and 70% of the atoms' spin on four O, one O atom nearby moves 1.7 Å, and then has 2 O at 1.41 Å. At a charge of +2, with two unpaired electrons and 45% of the atoms' spin on two O, one O atom nearby moves 1.7 Å, and then has 2 O at 1.38 Å. At a charge of +4, with two unpaired electrons and 62% of the atoms' spin on three O, one O atom nearby moves 1.7 Å, and then has 2 O at 1.36 to 1.39 Å, while one other O atom moves 1.3 Å, and 5 atoms have between them formed 3 O–O bonds of 1.34 to 1.39 Å.", "At a charge of −2 it or the atoms near it can rearrange, but the best such structure that was found seems to miss being stable by 0.43 eV (which isn't settled) where it comes nearest: one O atom nearby moves 1.1 Å, and then has 1 O at 1.50 Å.", "These energies put the crystal 79 meV per atom above its competing phases of other formulas, so it is taken as level with them, which narrows the chemical potentials' range or fixes them.", "Where a closed shell's last filled and first empty orbitals lay close in energy and were at least partly localised, our DFT code relaxed it in r²SCAN both without spin and as a triplet. For the charge of +4, where they lay 0.16 eV apart, the triplet was then relaxed in VASP too, and there it lies 0.54 eV lower than the closed shell, and so takes its place. No state with opposed spins and no net moment was sought.", "At a charge of +1 the defect can capture an electron from the conduction-band bottom, which frees 1.64 eV. Its luminescence isn't settled, since its level (+1/0) turns on whether one of its orbitals moves with a band edge, which is in doubt, so these numbers are only for information. The atoms then move, by 2.3 amu^½ Å in mass-weighted distance, and give 0.63 eV to phonons, so the emission peaks at 1.00 eV. Of that relaxation, 0.33 eV is the correction for the cell's size, mostly for the ions' polarisation beyond it. The motion and its forces are only those within the cell. By the forces that set off that motion, the phonons' mean energy is 69 meV, and so the Huang–Rhys factor is 9.1. That makes the band 0.49 eV wide at half its height in the cold, and 0.53 eV at 300 K. The two states' parabolas cross 0.40 eV up, which is the classical barrier to capture without light. Any error in HSE06's gap passes into these energies.", "This method gives each carrier all of its band edge's move from r²SCAN to HSE06, or none of it, though a carrier may really take a part. Carriers that several atoms near the defect share are given none, which may leave the calculated state too low at a charge of +4, +3, +2, +1, −1 and −3. So the energy at a charge of +4, +2, +1 or −3 turns on that, and isn't settled. That leaves the list of stable charges and the levels (+4/+2), (+2/+1) and (+1/0) unsettled.", "With the Fermi level at the conduction-band bottom, Zn on Sn's site and a distant vacancy of Zn together seem to cost less, so there this vacancy may turn into such a pair.", "These numbers aren't settled, and are only for information. The charges that came out stable are +4, +2, +1, 0 and −4. With the Fermi level at the valence-band top, the formation energy came out at 1.70 eV at a charge of +4, 3.90 eV at +2, 5.06 eV at +1 and 11.86 eV at −3. Counted from the valence-band top, the runs put the level (+4/+2) at 1.10 eV, the level (+2/+1) at 1.16 eV and the level (+1/0) at 1.32 eV.", "O₂ is taken as no richer than at 1000 K and 1 bar, and all else is at 0 K. No growth is in equilibrium with so unstable a crystal. Its own atoms' chemical potentials are on average 0.08 eV higher than those that are used, and one element's may be many times that, which would shift the formation energies, but not the levels.", "The size correction reaches 2.9 eV, so the energy at a charge of −4 is less sure. Each charge's spin was chosen at a k-point that splits degenerate levels, and in PBEsol unless another came close there or a triplet was run as above, so a higher one may be the true one. Only the nearest neighbours are listed, so longer bonds may be left out. HSE06 often makes so wide a gap too narrow, by a few tenths of an eV or, in the widest, by over 2 eV, so levels may lie further from one edge or both than is given, and one just inside the true gap may be missed. The edges' error also passes into the formation energies of charged states, and of those with a shallow or localised carrier.", "Separate calculations, on this crystal or similar ones, suggest that, at a charge of −2 or −3, the vacancy may have a lower structure than this search found, in which an atom of another element has left its own site for the empty one. So a level may be off by some tenths of an eV. The values and notes are for the structures that were found, which may persist behind a barrier that wasn't calculated."], "on_the_method": {"known_error": "This sort of defect wasn't checked systematically, but donors' levels deeper than 0.1 eV were 0.4 eV from measured ones on average, and anion vacancies' 0.6 eV; formation energies were 0.5 eV off for Schottky and Frenkel pairs, nearly all in halides, and a like calculation of neutral oxygen vacancies was 0.8 eV off."}}, "run_times": {"this_property": ["Our DFT code, r²SCAN single point (20 atoms, 32 k-points): 7 s on 4 vCPUs (Intel Xeon).", "Our DFT code, HSE06 single point with band energies (20 atoms, 32 k-points, bands at 1 k-point): 53 s on 16 vCPUs (Intel Xeon).", "Our DFT code, r²SCAN single point with band energies (20 atoms, 5×5×5 k-mesh, bands at 4 k-points): 11 s on 4 vCPUs (Intel Xeon).", "Our DFT code, r²SCAN DFPT Γ-point phonons, permittivity and Born charges with their ground state (20 atoms, 4×4×4 k-mesh, further k-points of its own for the field's response): 71 s on 16 vCPUs (Intel Xeon).", "Our DFT code, r²SCAN DFPT Γ-point phonons with their ground state (20 atoms, 256 k-points): 1.7 min on 16 vCPUs (Intel Xeon).", "pydefect, finite-size charge corrections, 65 runs: 2 to 5 s each on 4 vCPUs, summing to 2.8 min.", "Our DFT code, r²SCAN relaxation of a supercell's atoms, to compare its spins, 2 runs (79 atoms, 1 k-point): 1.8 min (4 steps) and 33 min (spin-polarised, 12 steps) on 4 vCPUs (Intel Xeon).", "Its runs, timed or not, include those on the perfect crystal, and any on an element, but not those behind its hull of competing phases."]}}